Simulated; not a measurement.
{"formula": "FeO", "space_group": "C2/m", "property": "an insulator's band gap by Slater's half-occupation idea, a semilocal stand-in for GW", "method": {"name": "the DFT-1/2 method, starting from the crystal as relaxed in r²SCAN+U (U = 2.5 eV on Fe)", "program": "VASP 6.6.1; Quantum ESPRESSO 7.5 for the free atoms' tabulated potentials", "in_general": "Ferreira, Marques and Teles's method (2008) adds to PBEsol the change in an atom's potential on losing half an electron, cut off to give the widest gap. It is self-consistent, without spin–orbit coupling. Quantum ESPRESSO's atomic code gives that change in the potential, and VASP the levels. Our own scripts trim the change, add it to the PAW data, choose the shells and radii, and find the band edges.", "caveats": ["Real wüstite lacks some of its Fe. This is ideal FeO, starting from the slightly rhombohedral cell that was measured at 10 K."]}, "caution": "Some of these results are doubtful; see the notes after them.", "structure": {"cell": {"a": 5.113, "b": 3.202, "c": 3.185, "beta": 127.23}, "sites": [["Fe", "2a", 0, 0, 0], ["O", "2d", 0, 0.5, 0.5]], "relaxed_in": "r²SCAN+U (U = 2.5 eV on Fe)", "starting_structure": "a measured one from the Crystallography Open Database"}, "values": {"band_gap_in_PBEsol-1/2_in_eV": null, "excess_of_the_least_direct_gap_over_the_band_gap_in_PBEsol-1/2_in_eV": null}, "notes_on_the_results": {"notes": ["Band gap in PBEsol-1/2, by VASP, on the structure and in the magnetic order that r²SCAN+U gave: not settled, since it ended without a gap, and its open shell may be in other orbitals than the ground state's: it began from free atoms.", "Moments within atomic spheres in PBEsol-1/2: Fe 3.14 μB (r²SCAN+U has 3.37).", "The method is poor for magnets. In our tests the gaps of Fe₂O₃, MnO and NiO lay 0.6, 1.6 and 3.3 eV under the measured ones, Cr₂O₃'s wasn't widened, and CoO's and EuO's stayed closed. Both spins have the same correction here, but Doumont, Tran and Blaha (2019) did little better on the first five with one that depends on the spin."], "on_the_method": {"caveats": ["The method is poor for magnets. In our tests the gaps of Fe₂O₃, MnO and NiO lay 0.6, 1.6 and 3.3 eV under the measured ones, Cr₂O₃'s wasn't widened, and CoO's and EuO's stayed closed. Both spins have the same correction here, but Doumont, Tran and Blaha (2019) did little better on the first five with one that depends on the spin."]}}, "run_times": {"this_calculation": ["VASP, PBEsol-1/2 ground state and band-edge search, with the coarser runs that choose the correction (4 atoms, 240 k-points, spin-polarised): 9.3 min on 16 vCPUs (AMD EPYC)."]}}